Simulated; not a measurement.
{"material": "amorphous SiO₂/largely crystalline HfO₂ with an oxide layer of 75% Ra and 25% Y", "family": "dipole layers between amorphous silica and largely crystalline hafnia", "design": {"dopant": "Ra", "codopant": "Y", "share": 25}, "added_cations_1e14_per_cm2": {"Ra": 5.44, "Y": 1.81}, "method": "Learned potentials made this structure. NEP89 quenched the two films, and PET-MAD relaxed them, and then, with every mass set to 25 u, melted the middle of the stack at 5000 K, held it at 3200 K for 4.5 ps, cooled it to 1400 K in 9 ps and then to 100 K, and relaxed it. r²SCAN at 500 eV (PAW, Γ point, dipole correction) then relaxed it for up to 12 steps, towards 0.12 eV/Å. Atoms tagged 0 stayed where the potentials put them, and those tagged 2 moved as one body. The undoped stacks' and crystalline oxides' values were calculated beforehand in the DFT code, with the same PAW files. A threshold shift is the vacuum step of a blank, which is the same stack with a layer of HfO₂, less this stack's.", "check_against_measurements": "This method missed its check: for six elements, differences between mean shifts were 0.32 V off, where 0.25 was allowed and predicting no change gives 0.44. That supports a large change's direction, and not its size. The other quantities are unchecked. No measured shift was compared for Ra. Measured with Y alone, in other stacks: −0.14 V for 0.1 nm of its oxide, and −0.22 V for 0.7 nm (Zheng et al., IEEE Transactions on Electron Devices, 2022).", "limits": "There is no silicon channel, gate metal or fixed charge, and the layer was put at the interface by hand. The potentials have no explicit long-range electrostatics. PET-MAD's energies favour large dipoles more than r²SCAN's do, so it probably exaggerates differences between layers. The slab's free faces can set its gap. The melt's height is fixed by an assumed volume for each oxide, which the added thickness mostly repeats.", "note": "This is one small glass. Its step scatters from glass to glass by 0.6 to 1.2 V, depending on the layer, so only the mean of many is a prediction. A state's shares are as the DFT code divides it among the atoms, and another division would give other shares.", "zero_of_the_shifts": "The blank only adds HfO₂ to HfO₂, which should shift nothing, yet its vacuum step lies 0.26 ± 0.05 V from that of the stack with no layer, for an unknown cause. So the zero of these shifts is unsure by about that much, and those from the blank were mostly more negative than the measured ones.", "threshold_shift_of_all_cells_V": {"mean": -0.952, "standard_error": 0.089, "cells": 128, "mean_from_the_stack_with_no_layer": -0.687}, "r2SCAN": {"vacuum_step_hafnia_less_silica_eV": -1.404, "slab_gap_eV": 4.05, "highest_filled_state_shares": {"O": 0.95, "Si": 0.0, "Hf": 0.05, "Ra": 0.0, "Y": 0.0}, "lowest_empty_state_shares": {"O": 0.49, "Si": 0.01, "Hf": 0.45, "Ra": 0.05, "Y": 0.01}, "threshold_shift_V": -0.54, "largest_force_left_eV_per_angstrom": 0.101, "dopants": {"Ra": {"effective_coordination_number": 5.69, "oxygen_bond_angstrom": 2.785, "share_of_its_oxygens_on_Si": 0.42, "share_of_its_oxygens_on_Hf": 0.65}, "Y": {"effective_coordination_number": 5.45, "oxygen_bond_angstrom": 2.28, "share_of_its_oxygens_on_Si": 0.64, "share_of_its_oxygens_on_Hf": 0.45}}, "Si_O_Si_bridges": 42, "oxygens_on_one_Si": 12, "O_O_bonds": 0}, "structure_from_the_learned_potentials": {"cell_angstrom": [10.5, 10.5, 30.0], "elements": "O O O O O Si Si O Si Si Si Si O O O O O O Si O O O Si O Si Si O Si Si O O O O O O Si O O O O Si O O O O Si Si Si O O O Si Si Si O O O O O O O Si O O O Si O O Si Si O O Hf Hf O Hf Hf O Hf O O O O O Hf O O O O Hf O O Hf Hf Hf Hf Hf O Hf O O Hf Hf O O O O O O O O Hf O O Hf O Hf O O O O O Hf O O Hf O O O O O Hf O O O O Hf O Hf O O O Hf O O Ra O O O Ra Ra Y O Ra O Ra Y O Ra O O", "tags": "11100010101011010011110001001100010111001110101101010011110111000111000021212112221112111112212111112221211122222222222121111112212221112112122211111111111111111", "positions_angstrom": [[2.224, 0.885, 11.652], [1.537, 7.796, 10.027], [6.454, 8.953, 11.9], [3.056, 2.138, 5.33], [9.836, 2.84, 7.622], [6.588, 8.017, 8.579], [5.406, 7.873, 11.223], [6.633, 6.939, 7.375], [2.949, 8.243, 9.408], [5.746, 5.693, 6.887], [4.807, 3.715, 11.291], [9.728, 3.36, 6.068], [9.458, 9.697, 10.432], [5.917, 4.352, 12.215], [7.892, 8.933, 8.424], [4.751, 0.306, 12.158], [4.562, 0.267, 6.497], [6.863, 2.815, 7.562], [3.708, 6.673, 13.501], [1.112, 5.822, 11.655], [7.452, 0.697, 12.901], [6.309, 7.283, 10.017], [1.737, 2.535, 6.163], [1.404, 1.349, 7.239], [3.181, 6.99, 6.742], [0.261, 7.069, 9.298], [0.522, 5.616, 8.571], [4.098, 9.515, 7.363], [10.229, 6.605, 11.998], [4.233, 6.49, 14.981], [2.936, 9.624, 8.515], [5.341, 8.984, 8.253], [10.031, 4.957, 6.193], [0.215, 8.121, 12.536], [1.696, 6.51, 6.341], [0.96, 1.866, 11.294], [4.002, 8.396, 10.635], [9.232, 7.629, 16.779], [3.284, 7.019, 8.377], [5.412, 4.876, 8.248], [3.486, 1.197, 12.61], [0.587, 1.799, 9.731], [0.254, 9.84, 16.565], [1.871, 3.975, 6.932], [3.514, 4.644, 10.802], [6.883, 3.196, 5.968], [9.914, 8.71, 15.772], [2.249, 4.721, 11.825], [3.531, 8.483, 6.241], [1.408, 3.349, 11.809], [0.426, 2.668, 5.207], [1.233, 8.52, 13.751], [5.512, 3.273, 8.362], [0.095, 1.511, 8.195], [10.273, 8.24, 8.296], [4.962, 6.949, 12.493], [9.646, 6.803, 10.482], [0.639, 7.771, 15.085], [6.562, 4.777, 5.838], [4.021, 2.7, 12.355], [9.272, 5.944, 13.059], [9.321, 9.455, 8.865], [9.449, 0.382, 8.097], [4.343, 6.039, 6.162], [8.344, 2.953, 5.36], [6.128, 10.274, 12.786], [5.428, 2.949, 9.968], [2.943, 5.245, 13.227], [0.892, 5.282, 7.033], [4.426, 1.811, 6.12], [4.299, 2.592, 7.544], [5.72, 2.302, 5.272], [7.434, 1.725, 24.363], [0.653, 5.156, 20.496], [2.181, 0.581, 24.782], [9.159, 8.0, 18.828], [3.933, 1.732, 24.362], [5.525, 9.145, 21.126], [4.406, 10.438, 15.716], [2.178, 5.835, 24.79], [0.43, 2.985, 22.784], [9.181, 8.275, 24.731], [5.037, 6.83, 20.034], [8.887, 9.341, 14.674], [4.175, 3.035, 20.712], [5.686, 0.581, 24.785], [5.731, 5.55, 16.982], [4.86, 8.816, 16.64], [5.86, 1.917, 20.588], [7.609, 3.034, 20.576], [3.226, 1.567, 19.538], [0.428, 5.51, 22.975], [3.928, 6.985, 24.36], [1.994, 10.367, 19.338], [9.181, 9.642, 23.253], [5.837, 5.278, 18.883], [6.806, 7.685, 20.862], [7.417, 6.809, 19.076], [1.286, 0.962, 15.673], [0.993, 4.37, 18.627], [9.178, 5.833, 24.793], [0.43, 1.728, 24.363], [5.682, 9.646, 23.257], [7.317, 3.959, 18.819], [5.68, 5.837, 24.789], [2.283, 9.667, 21.143], [8.151, 8.974, 20.272], [10.223, 6.55, 19.362], [7.433, 0.26, 22.965], [5.68, 3.023, 24.737], [9.182, 3.02, 24.745], [2.18, 9.649, 23.253], [2.178, 8.276, 24.726], [0.43, 8.236, 22.773], [7.431, 6.982, 24.362], [0.43, 0.263, 22.967], [9.18, 4.392, 23.27], [7.44, 2.983, 22.784], [5.677, 8.277, 24.732], [0.948, 1.488, 18.431], [3.932, 8.237, 22.774], [2.096, 2.807, 16.243], [2.298, 2.989, 18.197], [5.761, 4.394, 21.05], [3.198, 1.012, 14.224], [9.594, 0.652, 18.128], [0.052, 9.595, 19.114], [7.436, 8.232, 22.775], [3.93, 5.509, 22.977], [4.068, 4.011, 18.813], [3.934, 0.263, 22.969], [5.681, 4.397, 23.267], [2.183, 3.022, 24.737], [0.993, 10.101, 13.973], [8.58, 1.643, 19.501], [2.282, 4.012, 21.088], [0.429, 6.984, 24.359], [9.247, 4.33, 21.087], [3.465, 7.93, 20.754], [9.18, 0.576, 24.783], [8.055, 10.207, 17.302], [7.433, 5.509, 22.976], [2.178, 4.396, 23.266], [3.933, 2.985, 22.78], [3.245, 8.888, 18.936], [8.336, 3.618, 12.408], [2.701, 0.17, 16.807], [9.84, 1.672, 16.219], [2.067, 6.634, 20.599], [9.182, 4.398, 16.861], [4.989, 3.75, 15.117], [9.404, 10.063, 12.455], [10.196, 1.529, 12.227], [5.897, 0.03, 18.866], [5.652, 1.283, 16.324], [2.756, 7.09, 17.116], [7.722, 0.968, 15.359], [5.849, 9.874, 14.329], [6.684, 7.458, 15.395], [2.727, 8.0, 13.458], [7.635, 3.128, 14.959]]}, "structure_after_r2SCAN": {"cell_angstrom": [10.5, 10.5, 30.0], "elements": "O O O O O Si Si O Si Si Si Si O O O O O O Si O O O Si O Si Si O Si Si O O O O O O Si O O O O Si O O O O Si Si Si O O O Si Si Si O O O O O O O Si O O O Si O O Si Si O O Hf Hf O Hf Hf O Hf O O O O O Hf O O O O Hf O O Hf Hf Hf Hf Hf O Hf O O Hf Hf O O O O O O O O Hf O O Hf O Hf O O O O O Hf O O Hf O O O O O Hf O O O O Hf O Hf O O O Hf O O Ra O O O Ra Ra Y O Ra O Ra Y O Ra O O", "tags": "11100010101011010011110001001100010111001110101101010011110111000111000021212112221112111112212111112221211122222222222121111112212221112112122211111111111111111", "positions_angstrom": [[2.302, 0.675, 11.587], [1.529, 7.806, 10.02], [6.494, 8.693, 11.88], [3.056, 2.138, 5.33], [9.836, 2.84, 7.622], [6.588, 8.017, 8.579], [5.387, 7.713, 11.173], [6.633, 6.939, 7.375], [2.945, 8.241, 9.412], [5.746, 5.693, 6.887], [4.809, 3.544, 11.296], [9.728, 3.36, 6.068], [9.516, 9.636, 10.416], [5.904, 4.16, 12.247], [7.892, 8.933, 8.424], [4.896, 0.146, 12.09], [4.562, 0.267, 6.497], [6.863, 2.815, 7.562], [3.746, 6.396, 13.434], [1.067, 5.592, 11.405], [7.573, 0.412, 12.872], [6.274, 7.181, 9.936], [1.737, 2.535, 6.163], [1.404, 1.349, 7.239], [3.181, 6.99, 6.742], [0.254, 7.071, 9.296], [0.522, 5.616, 8.571], [4.098, 9.515, 7.363], [10.238, 6.387, 11.916], [4.396, 6.075, 14.828], [2.936, 9.624, 8.515], [5.341, 8.984, 8.253], [10.031, 4.957, 6.193], [0.316, 7.835, 12.549], [1.696, 6.51, 6.341], [1.018, 1.658, 11.297], [4.012, 8.358, 10.623], [9.234, 7.225, 16.753], [3.284, 7.019, 8.377], [5.412, 4.876, 8.248], [3.575, 0.956, 12.562], [0.611, 1.723, 9.728], [0.257, 9.449, 16.59], [1.871, 3.975, 6.932], [3.51, 4.435, 10.759], [6.883, 3.196, 5.968], [9.954, 8.316, 15.773], [2.211, 4.531, 11.73], [3.531, 8.483, 6.241], [1.419, 3.14, 11.836], [0.426, 2.668, 5.207], [1.305, 8.225, 13.796], [5.512, 3.273, 8.362], [0.095, 1.511, 8.195], [10.276, 8.226, 8.263], [4.905, 6.705, 12.338], [9.632, 6.8, 10.456], [0.712, 7.429, 15.093], [6.562, 4.777, 5.838], [4.039, 2.486, 12.317], [9.267, 5.678, 12.921], [9.333, 9.44, 8.854], [9.449, 0.382, 8.097], [4.343, 6.039, 6.162], [8.344, 2.953, 5.36], [6.228, 10.03, 12.75], [5.466, 2.87, 9.938], [2.822, 5.081, 13.144], [0.892, 5.282, 7.033], [4.426, 1.811, 6.12], [4.299, 2.592, 7.544], [5.72, 2.302, 5.272], [7.514, 1.193, 24.348], [0.733, 4.69, 20.489], [2.261, 0.049, 24.767], [9.246, 7.521, 18.808], [4.013, 1.2, 24.348], [5.595, 8.617, 21.128], [4.479, 10.041, 15.664], [2.258, 5.303, 24.775], [0.51, 2.453, 22.769], [9.261, 7.743, 24.717], [5.12, 6.365, 19.953], [8.95, 8.956, 14.656], [4.264, 2.541, 20.69], [5.765, 0.049, 24.771], [5.751, 5.174, 16.981], [5.007, 8.424, 16.544], [5.939, 1.437, 20.588], [7.679, 2.553, 20.559], [3.274, 1.083, 19.549], [0.508, 4.978, 22.961], [4.008, 6.453, 24.345], [2.072, 9.868, 19.296], [9.261, 9.11, 23.238], [5.924, 4.797, 18.839], [6.895, 7.166, 20.836], [7.552, 6.258, 19.104], [1.313, 0.585, 15.776], [0.992, 3.854, 18.65], [9.258, 5.301, 24.778], [0.51, 1.196, 24.348], [5.762, 9.114, 23.242], [7.378, 3.45, 18.796], [5.76, 5.305, 24.774], [2.354, 9.169, 21.121], [8.193, 8.48, 20.24], [10.338, 6.116, 19.384], [7.513, -0.272, 22.95], [5.76, 2.491, 24.722], [9.261, 2.488, 24.73], [2.26, 9.117, 23.239], [2.257, 7.744, 24.711], [0.51, 7.704, 22.758], [7.511, 6.45, 24.347], [0.51, -0.269, 22.952], [9.26, 3.86, 23.256], [7.52, 2.451, 22.769], [5.757, 7.745, 24.717], [1.072, 0.968, 18.276], [4.011, 7.705, 22.759], [2.236, 2.404, 16.276], [2.364, 2.542, 18.23], [5.834, 3.914, 21.06], [3.332, 0.705, 14.158], [9.644, 0.212, 18.14], [0.104, 9.135, 19.119], [7.515, 7.7, 22.761], [4.01, 4.977, 22.962], [4.153, 3.537, 18.805], [4.014, -0.269, 22.955], [5.76, 3.865, 23.253], [2.262, 2.49, 24.722], [1.056, 9.808, 14.022], [8.702, 1.172, 19.583], [2.351, 3.515, 21.078], [0.509, 6.452, 24.344], [9.32, 3.853, 21.096], [3.564, 7.458, 20.717], [9.259, 0.044, 24.768], [8.101, 9.833, 17.307], [7.512, 4.977, 22.961], [2.258, 3.864, 23.251], [4.012, 2.453, 22.766], [3.343, 8.42, 18.916], [8.326, 3.26, 12.395], [2.767, -0.333, 16.751], [9.861, 1.309, 16.284], [2.186, 6.138, 20.631], [9.179, 3.969, 16.9], [4.986, 3.336, 15.037], [9.517, 9.804, 12.484], [10.288, 1.264, 12.241], [5.947, -0.457, 18.858], [5.68, 0.875, 16.355], [3.146, 6.604, 17.071], [7.738, 0.611, 15.397], [5.942, 9.59, 14.274], [6.821, 7.045, 15.177], [2.83, 7.772, 13.544], [7.642, 2.713, 14.973]]}, "run_times": ["melt and quench of 2 cells with the learned potential PET-MAD, 64 runs (161 atoms): 4,298 to 8,013 s each on 4 vCPUs (AMD EPYC).", "r²SCAN relaxation, 128 runs (161 atoms): 317 to 2,439 s each on 16 vCPUs (AMD EPYC, Intel Xeon).", "HSE06 single point, 4 runs (161 atoms): 705 to 939 s each on 16 vCPUs (AMD EPYC, Intel Xeon)."]}